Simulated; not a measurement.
{"formula": "Li2PuTiF8", "space_group": "I-4", "property": "magnetic ground state among collinear orders", "method": {"name": "r²SCAN+U (U = 1 eV on Pu and 1.4 eV on Ti)", "program": "dft", "known_error": "Our tests don't give its error for the magnetic order of a compound of Np or Pu, and it can choose the wrong order, or give one to a crystal that really has none."}, "notes": ["The moments are spins alone, and a site's is that within a sphere whose radius is about 0.4 of its atom's shortest bond.", "The values with spin–orbit coupling rest on a further run, with no atom moved and the spins started along c. All the others leave it out. A small change in an actinide's spin doesn't show that the coupling matters little.", "The moments on plutonium are the spins alone, without the orbital moment, which opposes the spin and is usually as large or larger. The real moments on plutonium, and their order, may be quite different, or they may vanish. With five 5f electrons plutonium's real moment is about 1 μB at most, and with six it is zero, so a larger spin here doesn't mean a larger real moment.", "In our tests on five chlorides and bromides, the gap in r²SCAN with a U was up to 1.5 eV too narrow. We have tested no fluoride, whose gap may be several eV too narrow.", "With spin–orbit coupling a gap in r²SCAN+U is usually too narrow, so it needn't be nearer the real one than the gap without."], "caution": "Some of these results are doubtful; see the notes after them.", "values": {"magnetic_order": "ferromagnetic", "kind_of_order_is_decided_in_this_method": false, "net_moment_μB_per_formula_unit": 6.0, "magnetisation_T": 0.5, "site_moments_μB": {"Pu": 4.45, "Ti": 0.78}, "with_spin_orbit": {"sizes_of_spin_moments_μB": {"Pu": 4.29, "Ti": 0.79}, "net_spin_moment_μB_per_formula_unit": 5.85}, "without_it_on_the_same_k_points": {"sizes_of_spin_moments_μB": {"Pu": 4.45, "Ti": 0.78}, "net_spin_moment_μB_per_formula_unit": 6.0}, "list_of_orders": [{"order": "parallel spins", "energy_meV_per_magnetic_atom": 0}, {"order": "spins opposed in none of the Pu–Ti pairs at 3.67 Å and half at 3.70 Å", "energy_meV_per_magnetic_atom": 0.1}, {"order": "spins opposed in none of the Pu–Ti pairs at 3.67 Å and all at 3.70 Å", "energy_meV_per_magnetic_atom": 0.1}, {"order": "spins opposed in half of the Pu–Ti pairs at 3.67 Å and half at 3.70 Å", "energy_meV_per_magnetic_atom": 0.3}, {"order": "Pu opposed to Ti (spins opposed in all of the Pu–Ti pairs at 3.67 Å and all at 3.70 Å)", "energy_meV_per_magnetic_atom": 0.4}]}, "structure": {"cell": {"a": 5.135, "c": 10.558}, "sites": [["Li", "2a", 0, 0, 0], ["Li", "2c", 0, 0.5, 0.25], ["Pu", "2b", 0, 0, 0.5], ["Ti", "2d", 0, 0.5, 0.75], ["F", "8g", 0.1403, 0.288, 0.9086], ["F", "8g", 0.1872, 0.7801, 0.3229]], "relaxed_in": "r²SCAN+U (U = 1 eV on Pu and 1.4 eV on Ti)", "starting_structure": "a calculated one from the Alexandria database"}, "ground_state": {"method": "r²SCAN+U", "program": "dft", "energy_above_hull_meV_per_atom": 54}, "notes_on_the_results": {"notes": ["By their coarse meshes of k-points, the list's energies can be several meV off.", "The lowest orders that were compared lie within 1 meV per magnetic atom of each other, so in this method the crystal would order only below about 10 K, if at all, unless other pairs of spins couple more strongly.", "The magnetic order is undecided, since the lowest states are too close to rank with confidence. One of them has opposed spins and no net moment, and the values are for another.", "This is the lowest state found from ten collinear starts. The list's distances and energies, per Pu or Ti atom, are from rougher runs with fewer k-points, on the structure relaxed from parallel spins. With the full k-points, and relaxed only where that promised a gain, the best other state (spins opposed in none of the pairs at 3.67 Å and all at 3.70 Å) lies within 0.1 meV per Pu or Ti atom of it. In the rougher runs, an opposed order at +0.3 meV per Pu or Ti atom has a gap in r²SCAN+U that is 0.06 eV wider than parallel spins'. The list leaves out further states, from +0.3 up.", "An order of the f orbitals strains the crystal by up to 0.6% and shifts atoms by up to 0.05 Å, which is averaged out in the structure that is given. Before that averaging, Pu has 8 F (4 at 2.35, 2 at 2.36 and 2 at 2.41 Å).", "The electrons with a U may settle in several states, and this is the lowest that a search found in this cell. The orbitals with a U have less symmetry than the starting structure, and the atoms were free to follow. A run that starts from free atoms' orbitals, with high parallel spins, ends instead in a metal. That lies 39 meV per atom above the lowest state that a search of the orbitals finds, with both on a starting guess that a learned potential had relaxed and DFT hadn't."]}}